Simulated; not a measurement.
{"title": "A matched pair for the selective deposition of HfO₂: HfCl₄, with aniline as the inhibitor, on Cu(111) and on fluorinated Si₃N₄", "precursor": "HfCl₄ [hafnium tetrachloride]", "inhibitor": "aniline", "co-reactant": "H₂O [water]", "series": ["Selective deposition: HfCl₄ [hafnium tetrachloride], after aniline, on two surfaces. The first is bare Cu(111), and the second is each member in turn"], "method": "Plane-wave PAW DFT, on periodic slabs. Learned potentials quenched any glass and proposed the poses and paths, and r²SCAN+rVV10 refined the lowest, so it gives the structures, bond lengths and charges. The other functionals' energies are single points on those structures, with hybrids only where the slab has a gap. A lower pose or path may exist, and only a few sorts of first reaction were searched. On a layer those were up to three sorts at what is left of the surface, and one attack on the inhibitor.", "known_errors": "Such calculations failed our test of whether they predict a measured selectivity. A kinetic rule, which we fixed beforehand, turned their energies into a call of growth on one surface, on the other, or with no selectivity. It was right for 22 of 50 published cases (44%), where always saying “no selectivity” is right for 25. Of the 25 selective cases it got 6 and had 3 backwards, and it called 9 of the other 25 selective. Where all the functionals agreed it was right for 19 of 38. On 24 further cases it got 11, as does that same guess. This tests the slabs, the energies and that rule together, and says nothing of any one energy's accuracy. The simpler comparisons of rates that are given here weren't tested themselves, and neither they nor the methods' agreement should be read as a forecast of whether or where a film grows. Each surface is one small, ideal patch, which is taken to stay as it is. A rate is that of the most reactive site that was found, however scarce, so a face with few such sites can seem as reactive as one with many. Steps, grain boundaries, dirt, later reactions, the precursor's decomposition in the gas and the growth of nuclei are left out, so a ratio of first steps' rates isn't a film's selectivity. This method's transition states missed our check against measurements: r²SCAN+rVV10 put 18 of 19, mostly of small molecules on silicon and metals, lower against the gas than experiments do, and was off by 0.38 eV on average (76% of their mean size, or 3.7 decades in a rate at 250 °C), and rev-vdW-DF2 by 0.30 eV (59%). A second check judged r²SCAN+rVV10's mean errors by pass marks that we fixed beforehand. Its measurements are mostly of small molecules, and its desorptions mostly of weakly bound ones, near 200 K. The 55 free-energy barriers to desorption from metals were 22% off, mostly too high, which passes, but is no better than guessing one value for all (rev-vdW-DF2 was 30% off, mostly too low, and misses). Without Au and Ag r²SCAN+rVV10's error is 32%, which would miss. The 31 on bare oxides and graphite were 18% off, which passes (rev-vdW-DF2 was 29% off, and misses). The 20 prefactors of desorption were 1.5 decades off, mostly too high, which only just passes, but is no better than guessing one value for all. The 16 free-energy barriers to a first reaction on metals were 26% off, mostly too low, which misses (rev-vdW-DF2 was 26% off, mostly too low, and misses). The 14 free-energy barriers to a layer's decomposition on metals were 51% off, mostly too high, which misses, and is no better than guessing one value for all (rev-vdW-DF2 was 50% off, and misses). The worst was four times too high, in a perfect layer that left its fragments no free site, and 3 more layers gave no value. The 10 chances that a precursor reacts at a collision were 4.2 decades off, too high in 8, which misses, and is no better than guessing one value for all (rev-vdW-DF2 was 4.0 decades off, too high in 8, and misses). About half of those references are our estimates from the dose that saturates a face, whereas the calculation is for its best site. The 12 chances that H₂ or CH₄ reacts at a collision with a metal were 1.6 decades off, too high in 12, which passes (rev-vdW-DF2 was 1.0 decades off, too high in 10, and passes). The 43 full layers' densities were 27% off, which misses. On metals the outcome was right for 42 of 43 molecules that react on heating, and 18 of 27 that leave whole, which misses. Another 5 of its slowest cases hadn't ended. No rate was checked for a precursor of Mo, Ru or Hf, on a native oxide, or for any precursor on a layer. The fluorinated Si₃N₄ slab isn't in its lowest form. The values here count from the slab as it was prepared, unless they say otherwise.", "definitions": "Energies are electronic ones, in eV, with no zero-point term. A binding energy, a top and a reaction energy count from the surface and the molecule apart, and are negative where they lie lower. A reaction's top is its highest saddle, or what stands in for one, and its products may lie higher still. Its barrier is that top above the whole molecule's bound state, as it's given. No barrier was searched between that state and the gas or a path's start, so the desorption barrier is taken as the binding's size. A reaction's values are those of the site where its path was followed, and its product may lie lower at another. A table of the fastest reaction's rates takes each method's own fastest at each temperature. But on a layer each reaction's way in from the gas was followed too, and gives the top where it's the harder step. A layer's loss counts from the intact layer, with any co-reactant apart. It's that of one of the better-held molecules, so a weaker one may go sooner, and the last ones later. A method that has no value for it is given r²SCAN+rVV10's in the fates. Those and the uptakes are a freshly dosed layer's, before any co-reactant. A star marks what is bound to the surface, and ·H a molecule or ligand that has taken up a hydrogen.", "rates": {"about": "Rates are by transition-state theory, from each named method's energies on r²SCAN+rVV10's structures, with a value for each temperature. The spread is the range of the methods' logarithms. rev-vdW-DF2 and optB88-vdW are close kin, so their agreement shows little. Gases are ideal, with their translation, rigid rotation, symmetry number and spin. Calculated vibrations are r²SCAN+rVV10's harmonic ones, of the whole molecule and of the surface's light atoms that it engages. A small imaginary one counts as real, and any under 50 cm⁻¹ is raised to that. Vibrations from the clean face are r²SCAN+rVV10's harmonic ones for the same sort of state without the inhibitor, so they leave out any entropy that crowding takes. Estimated vibrations come from a rule of ours, which turns a gas's rigid motions into soft vibrations and is fitted to calculated ones, so their prefactors are only typical ones. On 919 calculated states, most of them outside that fit, it misses the free energy's thermal part by 12% on average (about 13-fold in a rate at 280 °C), and by far more with bulky ligands, so it's shifted to match a like calculated state where there is one. Every site is taken to cover 0.2 nm², to match the calculated one, to ignore its neighbours and to trap each molecule that strikes it while it's empty. Desorption follows from that by detailed balance. “At once” marks a constant over kT/h, about 10¹³ s⁻¹, where this theory fails and no spread is given. A reaction's rate is how fast an unreacted site is converted for good, if that were its only reaction. A product can fall back until its by-product leaves, or until a further step uses it up, which is assumed to take a second. Only the time that a site spends unreacted is counted, so a rate can exceed that step's. A layer's group that leaves as a molecule counts as lost only once it's in the gas. An H atom that splits off an arriving molecule on a metal is assumed not to return. The rate includes the wait for a molecule, so it can't exceed the collisions, and methods that all reach that limit may still differ on the barrier. Tunnelling, other conformers and a weakly bound molecule's free gliding are left out, so the spread isn't the whole error. These are single steps on an ideal face, and not rates of growth.", "celsius": [150, 250, 350], "pressures_Pa": {"precursor": 10, "inhibitor": 100, "co-reactant": 100}}, "surfaces": {"Cu(111)": {"is": "bare Cu(111)", "work_function_eV": {"r²SCAN+rVV10": 4.93}}, "fluorinated Si₃N₄": {"is": "amorphous Si₃N₄ with 4.3 F and 4.3 NH per nm²", "note": "This is one patch of 1.2 nm² of one glass, whose sites differ from each other and from other patches'. Its top has tetrahedra that share an edge, which may be unusually reactive.", "slab's_band_edges_from_the_vacuum_eV": {"r²SCAN+rVV10": {"highest_filled": -6.24, "lowest_empty": -2.17}, "HSE06-D3(BJ)": {"highest_filled": -6.92, "lowest_empty": -1.94}}}}, "precursor_on_the_clean_surfaces": {"Cu(111)": {"cell": "0.88 nm², 64 atoms before the gas, 4×4 k-points and 510 eV", "whole_molecule": {"held_by": "4 bonds between its Hf and the face's Cu and 3 bonds between its Cl and the face's Cu", "shortest_distances_Å": {"its Hf to the face's Cu": 2.51, "its Cl to the face's Cu": 2.43}, "its_most_stretched_bond": "Hf–Cl, by 8%", "bader_charge_of_the_bound_molecule_e": -0.3, "binding_energy_eV": {"r²SCAN+rVV10": -1.24, "rev-vdW-DF2": -0.72, "optB88-vdW": -0.78, "spread": "0.52 eV (42%)"}, "vibrations": "calculated", "desorption": {"log10_prefactor_per_second_at_250_C": 16.5, "log10_rate_constant_per_second": {"r²SCAN+rVV10": [3.0, 5.6, 7.4], "rev-vdW-DF2": [9.2, 10.6, 11.6], "optB88-vdW": [8.5, 10.1, 11.1], "spread": [6.2, 5.0, 4.2]}}}, "fastest_reaction_by_r²SCAN+rVV10_at_250_C": {"equation": "HfCl₄ → HfCl₃* + Cl*", "doubts": ["Some of these results are doubtful; see the notes after them."], "sort": "scission of its Hf–Cl bond", "lengths_at_its_top_Å": {"Hf–Cl, parting": 2.95}, "bader_charge_of_the_gas's_atoms_at_its_end_e": -0.21, "reaction_energy_eV": {"r²SCAN+rVV10": -1.19, "rev-vdW-DF2": -0.71, "optB88-vdW": -0.77, "spread": "0.48 eV (40%)"}, "vibrations": "calculated", "log10_prefactor_per_second_at_250_C": 12.8, "notes_on_the_results": {"doubts": ["By r²SCAN+rVV10 at 250 °C its product mostly falls back, so its rate rests on the assumed further step, and would be higher if that is quicker, as when its parts move apart on the metal or one of them desorbs."]}}}, "fluorinated Si₃N₄": {"whole_molecule": {"held_by": "1 bond between its Hf and the face's N and 1 hydrogen bond between its Cl and the face's H", "shortest_distances_Å": {"its Hf to the face's N": 2.38, "its Cl to the face's H": 2.4}, "bader_charge_of_the_bound_molecule_e": -0.06, "binding_energy_eV": {"r²SCAN+rVV10": -0.98, "rev-vdW-DF2": -0.8, "optB88-vdW": -0.99, "HSE06-D3(BJ)": -1.17, "ωB97M-V": -1.08, "spread": "0.37 eV (38%)"}, "vibrations": "calculated", "desorption": {"log10_prefactor_per_second_at_250_C": 16.8, "log10_rate_constant_per_second": {"r²SCAN+rVV10": [6.5, 8.5, 9.8], "rev-vdW-DF2": [8.7, 10.2, 11.3], "optB88-vdW": [6.4, 8.4, 9.8], "HSE06-D3(BJ)": [4.3, 6.7, 8.3], "ωB97M-V": [5.3, 9.0]}}}, "fastest_reaction_by_r²SCAN+rVV10_at_250_C": {"equation": "N–H* + HfCl₄ → N–HfCl₃* + HCl", "sort": "exchange of its Cl with the face's N–H", "lengths_at_its_top_Å": {"N–H, parting": 1.55, "H–Cl, forming": 1.41, "Hf–N, forming": 2.07}, "reaction_energy_with_the_by_product_in_the_gas_eV": {"r²SCAN+rVV10": 0.36, "rev-vdW-DF2": 0.37, "optB88-vdW": 0.25, "HSE06-D3(BJ)": 0.11, "ωB97M-V": 0.26, "spread": "0.26 eV (72%)"}, "desorption_barrier_of_the_by_product_eV": {"r²SCAN+rVV10": 0.33, "rev-vdW-DF2": 0.29, "optB88-vdW": 0.36, "HSE06-D3(BJ)": 0.35, "ωB97M-V": 0.33, "spread": "0.07 eV (21%)"}, "vibrations": "calculated and estimated", "log10_prefactor_per_second_at_250_C": 13.1}, "other_reactions": [{"equation": "F* + HfCl₄ → Cl* + HfFCl₃", "r²SCAN+rVV10": {"reaction_energy_with_the_by_product_in_the_gas_eV": 0.35}}, {"equation": "HfCl₄ → HfCl₃* + Cl*, opening one of the face's Si–N bonds", "doubts": ["Some of these results are doubtful; see the notes after them."], "r²SCAN+rVV10": {"reaction_energy_eV": -0.46}, "notes_on_the_results": {"doubts": ["At 250 °C its product mostly falls back.", "One of its bonds parts where no saddle was located, so its saddle is that of another stage."]}}]}}, "inhibitor_on_the_clean_surfaces": {"Cu(111)": {"cell": "0.88 nm², 64 atoms before the gas, 4×4 k-points and 510 eV", "whole_molecule": {"held_by": "1 bond between its N and the face's Cu", "shortest_distances_Å": {"its N to the face's Cu": 2.21}, "bader_charge_of_the_bound_molecule_e": 0.06, "binding_energy_eV": {"r²SCAN+rVV10": -1.18, "rev-vdW-DF2": -0.86, "optB88-vdW": -0.96, "spread": "0.32 eV (27%)"}, "vibrations": "calculated", "desorption": {"log10_prefactor_per_second_at_250_C": 17.2, "log10_rate_constant_per_second": {"r²SCAN+rVV10": [4.3, 6.8, 8.4], "rev-vdW-DF2": [8.1, 9.8, 11.0], "optB88-vdW": [6.9, 8.9, 10.2], "spread": [3.8, 3.0, 2.6]}}}, "fastest_reaction_by_r²SCAN+rVV10_at_250_C": {"equation": "aniline → NHPh* + H*, by N–H scission", "doubts": ["Some of these results are doubtful; see the notes after them."], "sort": "scission of its N–H bond", "lengths_at_its_top_Å": {"N–H, parting": 1.62}, "bader_charge_of_the_gas's_atoms_at_its_end_e": -0.78, "vibrations": "calculated", "log10_prefactor_per_second_at_250_C": 12.5, "notes_on_the_results": {"doubts": ["By r²SCAN+rVV10 at 250 °C its H could return within a second, so its rate holds only if that H is carried off.", "Its reaction energy is that of a lower form of the product, to which no way was calculated."]}}, "other_reactions": [{"equation": "aniline → C₆H₆N* + H*, by C–H scission"}]}, "fluorinated Si₃N₄": {"whole_molecule": {"held_by": "1 bond between its N and the face's Si and 1 hydrogen bond between its H and the face's N", "shortest_distances_Å": {"its N to the face's Si": 2.12, "its H to the face's N": 2.03}, "its_most_stretched_bond": "N–C, by 3%", "bader_charge_of_the_bound_molecule_e": 0.05, "binding_energy_eV": {"r²SCAN+rVV10": -0.92, "rev-vdW-DF2": -0.84, "optB88-vdW": -0.98, "HSE06-D3(BJ)": -1.01, "ωB97M-V": -0.98, "spread": "0.17 eV (18%)"}, "vibrations": "calculated", "desorption": {"log10_prefactor_per_second_at_250_C": 18.4, "log10_rate_constant_per_second": {"r²SCAN+rVV10": [9.0, 10.8, 12.0], "rev-vdW-DF2": [9.9, 11.6, 12.6], "optB88-vdW": [8.2, 10.2, 11.5], "HSE06-D3(BJ)": [7.9, 9.9, 11.2], "ωB97M-V": [8.3, 10.2, 11.5], "spread": [2.0, 1.7, 1.4]}}}, "fastest_reaction_by_r²SCAN+rVV10_at_250_C": {"equation": "aniline → NHPh* + H*, by N–H scission, opening one of the face's Si–N bonds", "sort": "scission of its N–H bond", "lengths_at_its_top_Å": {"N–H, parting": 1.02, "N–Si, parting": 2.44, "H–N, forming": 2.11, "N–Si, forming": 1.94}, "bader_charge_of_the_gas's_atoms_at_its_end_e": -0.34, "vibrations": "calculated", "log10_prefactor_per_second_at_250_C": 12.8}, "other_reactions": [{"equation": "F* + aniline → NHPh* + HF", "r²SCAN+rVV10": {"reaction_energy_with_the_by_product_in_the_gas_eV": 0.81}}]}}, "inhibitor_layers": {"Cu(111)": {"form": "a layer of C₆H₆N from aniline, held by N–Cu bonds (aniline → C₆H₆N* + ½ H₂)", "height_Å": 6.4, "bonds_to_the_face": {"N–Cu": {"for_each_molecule": 2.0, "mean_Å": 2.04}}, "share_of_the_face_hidden_from_above": 1.0, "widest_opening_from_above_Å": 0.1, "widest_opening_with_one_missing_Å": 1.8, "energy_of_adding_the_first_eV": {"r²SCAN+rVV10": -0.46, "rev-vdW-DF2": -0.1, "optB88-vdW": -0.18, "spread": "0.36 eV (78%)"}, "loss_by_H₂O": {"equation": "C₆H₆N* + H₂O → aniline + OH*", "doubts": ["Some of these results are doubtful; see the notes after them."], "reaction_energy_with_the_by_product_in_the_gas_eV": {"r²SCAN+rVV10": 0.24, "rev-vdW-DF2": 0.18, "optB88-vdW": 0.34, "spread": "0.16 eV (67%)"}, "the_same_with_the_product_settled_to_a_lower_form_which_the_rates_do_not_use_eV": {"r²SCAN+rVV10": 0.1, "rev-vdW-DF2": 0.03, "optB88-vdW": 0.17, "spread": "0.14 eV (140%)"}, "vibrations": "calculated", "log10_rate_per_molecule_per_second": {"r²SCAN+rVV10": [0.7, 0.9, 1.0], "rev-vdW-DF2": [-0.9, -0.4, 0.0], "optB88-vdW": [-0.5, 0.0, 0.3], "spread": [1.6, 1.3, 1.0]}, "notes_on_the_results": {"doubts": ["The layer is crowded, in that its weakest molecule gains 0.6 eV less than a lone one in r²SCAN+rVV10. Any one molecule's loss can relieve that, so a fast loss may only thin the layer."]}}, "notes_on_the_results": {"doubts": ["At 200 °C, with the inhibitor at 100 Pa and what it gives off at 0.1 Pa, this layer's free energy is about 1.2 eV a cell above that of the clean face, by r²SCAN+rVV10 and a lone molecule's thermal terms. So it would fill only with more of the inhibitor, or less of that gas."]}}, "fluorinated Si₃N₄": {"form": "a layer of C₆H₆N and H from aniline, held by N–Si bonds, in which each molecule has opened one of the face's own bonds (aniline → C₆H₆N* + H*)", "molecules_in_the_cell": 4, "molecules_per_nm2": 3.4, "bonds_to_the_face": {"N–Si": {"for_each_molecule": 1.2, "mean_Å": 1.73}}, "hydrogen_bonds": {"the face's N–H to its N": {"for_each_molecule": 0.2, "mean_Å": 2.06}}, "share_of_the_face_hidden_from_above": 0.86, "widest_opening_from_above_Å": 1.9, "widest_opening_with_one_missing_Å": 3.8, "face's_protons_left_in_the_cell": {"N–H": 9}, "energy_of_adding_the_first_eV": {"r²SCAN+rVV10": -1.58, "rev-vdW-DF2": -1.33, "optB88-vdW": -1.51, "HSE06-D3(BJ)": -1.66, "ωB97M-V": -1.62, "spread": "0.33 eV (21%)"}, "notes_on_the_results": {"doubts": ["By r²SCAN+rVV10 this form wouldn't be taken up in 100 s at 100 Pa and then stay for a second, between 100 and 300 °C, so the layer may not form."]}}}, "precursor_on_a_full_layer": {"fluorinated Si₃N₄": "It wasn't calculated, since this layer isn't shown to stay at any of these temperatures, by any of the methods."}, "precursor_on_a_layer_with_one_molecule_missing": {"Cu(111)": {"note": "These take the layer as given, though r²SCAN+rVV10 doesn't show it to stay at 350 °C.", "cell": "1.48 nm², with 199 atoms in the slab and its layer, 2×2 k-points and a cutoff of 510 eV", "not_searched": ["The products of scission of its Hf–Cl bond didn't keep their bonds as DFT relaxed them."], "whole_molecule": {"held_by": "no bond or hydrogen bond, going by distances", "shortest_distances_Å": {"its Hf to an inhibitor's H": 3.23}, "height_of_its_Hf_above_the_undisturbed_layer's_highest_heavy_atom_Å": 3.1, "bader_charge_of_the_bound_molecule_e": -0.01, "binding_energy_eV": {"r²SCAN+rVV10": -0.38, "rev-vdW-DF2": -0.32, "optB88-vdW": -0.5, "spread": "0.18 eV (47%)"}, "vibrations": "estimated", "desorption": {"log10_rate_constant_per_second": {"r²SCAN+rVV10": ["at once", "at once", "at once"], "rev-vdW-DF2": ["at once", "at once", "at once"], "optB88-vdW": [11.8, 12.8, "at once"]}}}}, "fluorinated Si₃N₄": "It wasn't calculated, since this layer isn't shown to stay at any of these temperatures, by any of the methods."}, "run_times": {"about": "Measured hours of all the calculations that this pair draws on, most of which other records share. A card is a GPU.", "programs": ["dft", "dft", "PET-MAD-S 1.6.0", "dft-python", "simple-dftd3 1.7"], "r²SCAN+rVV10": {"core_hours": 853.62}, "rev-vdW-DF2": {"core_hours": 161.83}, "optB88-vdW": {"core_hours": 162.92}, "HSE06-D3(BJ)": {"core_hours": 36.29}, "ωB97M-V": {"core_hours": 119.42, "card_hours": 0.01}, "searches, and other runs": {"core_hours": 719.64, "card_hours": 0.25}}}